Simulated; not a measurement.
{"formula": "Ag3InGa2Se6", "space_group": "I-4", "property": "point defect", "of": {"defect": "Se vacancy", "site": ["Se", "8g", 0.229, 0.2606, 0.1204]}, "method": {"name": "HSE06 supercell at one k-point, with the atoms held where r²SCAN+rVV10 left them after a search in PBEsol, and corrected for its size", "program": "VASP 6.6.1, with our DFT code for the band gap and the permittivities, and pydefect 0.10.1 for the correction", "known_error": "Seven anion vacancies' levels were 0.5 eV from measured ones on average."}, "notes": ["Charges from +2 to −2 were calculated, in a supercell of 96 atoms whose images lie 12.1 Å apart. There, at one mean-value k-point, away from Γ, VASP relaxed 15 defect structures with PBEsol, and then, with r²SCAN+rVV10, the best at each charge that the defect held. A relaxation stops, often at its first step in the second functional, once it is predicted to gain under 4 meV more in the first or 8 meV in the second, and that gain is counted. One that runs out of steps may have up to 50 meV left. The size correction (after Kumagai and Oba) uses a static permittivity taken as 10.7 to 10.8 by axis. In our DFT code's perturbation theory with r²SCAN a polar vibration is too near zero in frequency to fix the permittivity, and that vibration is taken as real and very soft. Of three sites it is on the one that is lowest at a charge of +2, by 0.06 and 0.07 eV in PBEsol. Its other charges were started only there, and on another site its levels may differ.", "Only the nearest neighbours are listed, so longer bonds may be left out.", "The remaining notes are on the crystal's structure and ground state.", "r²SCAN+rVV10 puts Cu's and Ag's filled d levels too high, so such a compound's gap is typically 0.6 to 1.1 eV too narrow, and can close."], "values": {"host_band_gap_eV": 1.26, "stable_charges": [2, 0], "further_charges_may_be_stable": true, "transition_levels": [{"charges": "+2/0", "above_valence_band_eV": 0.39, "below_conduction_band_eV": 0.87}]}, "structure": {"cell": {"a": 6.027, "c": 33.686}, "sites": [["Ag", "2a", 0, 0, 0], ["Ag", "2c", 0, 0.5, 0.25], ["Ag", "4e", 0, 0, 0.3364], ["Ag", "4f", 0, 0.5, 0.5798], ["In", "4e", 0, 0, 0.166], ["Ga", "2b", 0, 0, 0.5], ["Ga", "2d", 0, 0.5, 0.75], ["Ga", "4f", 0, 0.5, 0.0804], ["Se", "8g", 0.2189, 0.2512, 0.46], ["Se", "8g", 0.229, 0.2606, 0.1204], ["Se", "8g", 0.2341, 0.2666, 0.7904]], "relaxed_in": "r²SCAN+rVV10", "starting_structure": "a calculated one from the Materials Project"}, "ground_state": {"method": "r²SCAN+rVV10", "program": "our DFT code", "energy_above_hull_meV_per_atom": 1, "magnetic_order": "none"}, "notes_on_the_results": {"notes": ["VASP then ran HSE06 on five of the defect's structures and on the perfect cell, with the atoms held. Those are the states that were stable in r²SCAN or might become so, and the hybrid hasn't tested any other charge. The valence-band top is the perfect cell's highest level, moved by r²SCAN's step from its k-point to the true top, and the gap of 1.3 eV is HSE06's by our DFT code.", "As the Fermi level rises through the gap, the defect's charge goes from +2 to 0. (+2/0) lies 0.39 eV above the valence-band top and 0.87 eV below the conduction-band bottom. It takes more than one electron at once, and there the charge +1 lies at most 0.39 eV higher (which is what a free hole adds to the charge of 0), so the size of any negative U isn't known. No negative state was found to be stable in the gap (though the crossing (0/−1) lies only 0.01 eV inside the conduction band).", "Counting from the valence-band top, the study from r²SCAN+rVV10's energies, in the same gap, has (+2/0) at 0.17 eV; (0/−1) at 1.21 eV.", "At a charge of +2, one In atom nearby moves 1.0 Å away from the site, and then has 3 Se at 2.52 to 2.56 Å and 1 Ag at 3.06 Å. At a charge of 0, one Ag atom nearby moves 1.1 Å towards the site, and then has 1 Ag at 2.75 Å, 1 Ga at 2.84 Å, 3 Se at 2.84 to 2.99 Å and 1 In at 2.90 Å, while one other Ag atom moves 0.9 Å towards the site."]}, "run_times": {"this_property": ["Our DFT code, r²SCAN single point, 2 runs (24 atoms): 25 s (25 k-points) and 48 s (72 k-points) on 4 vCPUs (Intel Xeon 6975P-C).", "Our DFT code, r²SCAN single point with band energies (24 atoms, 49 k-points, bands at 44 k-points): 1.7 min on 4 vCPUs (Intel Xeon 6975P-C).", "Our DFT code, r²SCAN single point with band energies (24 atoms, 49 k-points, bands at 3 k-points): 24 s on 16 vCPUs (AMD EPYC).", "Our DFT code, HSE06 single point with band energies (24 atoms, 25 k-points, bands at 1 k-point): 6.4 min on 32 vCPUs (AMD EPYC).", "Our DFT code, r²SCAN single point with band energies (24 atoms, 49 k-points, bands at 4 k-points): 68 s on 4 vCPUs (Intel Xeon 6975P-C).", "Our DFT code, r²SCAN DFPT Γ-point phonons, permittivity and Born charges with their ground state (24 atoms, 72 k-points, further k-points of its own for the field's response): 6.0 min on 16 vCPUs (AMD EPYC).", "pydefect, finite-size charge corrections, 21 runs: 2 to 4 s each on 4 vCPUs (AMD EPYC), summing to 62 s.", "Its runs, timed or not, include those on the perfect crystal, and the semilocal search for the defect's structures."]}}